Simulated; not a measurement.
{"property": "hyperfine couplings of a paramagnetic defect, as ESR and ENDOR would see them", "host": "diamond", "formula": "C", "defect": "Cl on a site of C", "symbol": "Cl_C", "charge": 0, "spin_S": "3/2", "method": "Every coupling is calculated by DFT, and not measured, in the plane-wave PAW program VASP 6.6.1 (a patched build), with the tensors as in Szász, Hornos, Marsman and Gali (Phys. Rev. B 88, 075202). Each is under its method's name: the screened hybrid HSE06; DD-PBE0, an unscreened hybrid with a share of 1/ε∞ = 0.173 of exact exchange (with ε∞ from r²SCAN in our DFT code); the meta-GGA r²SCAN; or the GGA PBEsol. With less exact exchange a trapped carrier tends to spread further. The cell has 216 sites, on r²SCAN's lattice from our DFT code, with the Γ point alone, a cutoff of 400 eV and the PAW files C and Cl_GW. The starting structure and the spin came from an earlier search over sites, shapes and spins, in r²SCAN and HSE06 in our DFT code. HSE06 relaxed it at that spin, aiming at forces under 0.05 eV/Å. Each method was then made self-consistent at that one structure and spin, from HSE06's orbitals. The contact term includes VASP's perturbative term for the core's polarisation at C, which VASP finds with a GGA's potential in every method. It leaves out the frozen core's polarisation at Cl. The calculation is scalar-relativistic, with no spin–orbit coupling, and so has no g shift and no orbital term. It has no vibrations either. Nuclear spins, moments and abundances are from EasySpin's table, after Stone (IAEA INDC(NDS)-0658 and 0650).", "lab_check": "For nuclei other than transition-metal guests' own, the method passed its check against 73 measured couplings of 45 centres: HSE06's median error in a coupling's size was 7%, with 65 within 30%. DD-PBE0's was 7%, r²SCAN's 10% and PBEsol's 19%. HSE06's median error in 16 measured quadrupole couplings' sizes was 8%, and 58 of 71 centres had the point group of their source's model. Signs weren't checked, and many of the measured values were read from abstracts or from others' tables. Another 8 measured centres have no finished calculation.", "known_error": "In tests in HSE06 on a few centres, the largest coupling of the atom with the most spin changed by up to 7% in a cell twice as large (5 centres, in SiC, AlN, Si₃N₄ and HfO₂), by up to 3% with a higher cutoff and finer grids (9 centres), and by under 1% when relaxed further (10). In the first two of those tests, weaker couplings changed by up to 11% and 6%. All of those were at the Γ point. For five more centres in smaller cells of InGaZnO₄, In₂O₃ and ZnO, three of them at a mean-value point, the higher cutoff and finer grids changed none by over 4%. In narrower gaps the spin reaches further, and the errors are larger: for Se⁺ in Si, in PBEsol, 512 sites on a mesh changed the nearest Si's coupling by about 20%, and a weaker one by over a factor of two. Each PAW file was tested on a few small radicals or free ions, against all-electron X2C in PySCF in the same functional, with the coupling's operator by our own code. Each isotope below has VASP's error in a for the worst test with s-like spin, and for the worst with pure p or d spin, whose a comes from polarisation alone, where there was such a test. Those errors are percentages of the all-electron HSE06 value, and a positive one lies on the side away from zero. With p or d spin, much of r²SCAN's and PBEsol's difference from HSE06 in a is this error in the core's treatment, so b and the atoms' spins compare the functionals more fairly. The field gradients weren't tested in that way. Quadrupole couplings of B, Zn, Ga, Ge and In may be somewhat off. Searching 47 defects again, with three times the random moves, found a state that was over 0.1 eV lower at 5 of their 154 stable charges (3%), all in oxides.", "definitions": "Couplings are for H = S·A·I, with the state's whole spin S, and include the sign of the isotope's magnetic moment. The isotropic part a is the contact term. The axial part b is half of the dipolar principal value of largest size, so an axial tensor has a + 2b along its axis and a − b across it. At g = 2, 28.0 MHz splits a line by 1 mT. Vzz is the electric field gradient's principal value of largest size, and η is |Vxx − Vyy|/|Vzz|. In the methods other than HSE06, b and Vzz are from the principal values whose axes lie nearest to HSE06's. An atom's spin is the net spin, in electrons, of all the space that is nearer to it than to any other atom, so a vacancy's is shared among its neighbours. The parts by angular momentum are those within its PAW sphere, which misses much of a diffuse orbital and can take in some of a neighbour's. Places are in Å from the defect's middle. They and the axes are in the Cartesian frame of the primitive cell below. A small v is a vacancy.", "notes": ["Another state, with S = 1/2, was relaxed too, and in HSE06 lies 0.09 eV above this one, which is too close to tell which is the ground state."], "structure_in_HSE06": {"in_words": "One Cl lies on a 4-fold site of C, with 4 C at 1.72 to 2.05 Å.", "atoms_as_element_x_y_z_spin": ["Cl 0.00 0.00 0.00 0.57", "C 0.76 1.09 1.09 0.29", "C 0.75 -1.10 -1.10 0.29", "C -1.37 1.07 -1.08 0.58", "C -1.37 -1.08 1.07 0.58"]}, "spin_on_all_atoms_by_element": {"HSE06": {"C": 2.43, "Cl": 0.57}, "DD-PBE0": {"C": 2.43, "Cl": 0.57}, "r²SCAN": {"C": 2.44, "Cl": 0.56}, "PBEsol": {"C": 2.43, "Cl": 0.57}}, "isotopes": {"³⁵Cl": {"I": "3/2", "γ/2π_MHz/T": 4.177, "Q_barn": -0.0817, "natural_abundance_percent": 75.78, "tests_on_radicals": {"with s-like spin": {"all_electron_a_in_HSE06_MHz": 75.1, "VASP's_error_percent": {"HSE06": 2, "r²SCAN": -10, "PBEsol": 9}}, "with pure p spin": {"all_electron_a_in_HSE06_MHz": -17.0, "VASP's_error_percent": {"HSE06": -28, "r²SCAN": 82, "PBEsol": -97}}, "VASP's_error_in_b_in_HSE06_percent": 0}}, "¹³C": {"I": "1/2", "γ/2π_MHz/T": 10.708, "natural_abundance_percent": 1.07, "tests_on_radicals": {"with s-like spin": {"all_electron_a_in_HSE06_MHz": 288, "VASP's_error_percent": {"HSE06": 1, "r²SCAN": 9, "PBEsol": 5}}, "with pure p spin": {"all_electron_a_in_HSE06_MHz": 83.2, "VASP's_error_percent": {"HSE06": 5, "r²SCAN": 40, "PBEsol": 19}}, "VASP's_error_in_b_in_HSE06_percent": 3}}}, "about_the_shells": "No symmetry was imposed on the runs. The approximate point group has those of the crystal's operations that keep the nearby atoms within 0.07 Å (0.2 Å in a flexible network, if its bonds match), and the main spins and their couplings within 15%, in HSE06 or on a mesh if one was run. Spins and tensors are averaged over it, since the supercell and its k-point often have less symmetry than the defect. Where they split like nuclei by more than that, the group found is too low. A shell is the nuclei of one element that lie about as far from the defect's middle and whose principal values match within about 5% of the largest, by symmetry or by chance. Its values are their mean, and its place, neighbours and axis are those of one of them. Only the defect's own atoms, those with the most spin and the most strongly coupled are given, and none that lies nearly as close to the defect's image in the next cell. The values are for one frozen structure, whose spin can be gathered on fewer atoms than ESR finds. A real centre that hops or tunnels between like distortions shows their average, and one on another of the host's sites may differ.", "approximate_point_group": "C2v", "shells": [{"nucleus": "³⁵Cl", "count": 1, "role": "the defect's own", "place_Å": "0.00 0.00 0.00", "from_the_nearest_atom_with_the_most_spin_Å": 2.05, "neighbours": "4 C at 1.72 to 2.05 Å", "spin_on_each_atom": {"HSE06": 0.572, "DD-PBE0": 0.573, "r²SCAN": 0.555, "PBEsol": 0.571}, "spin_in_its_sphere_in_HSE06": {"s": 0.115, "p": 0.25, "d": 0.176}, "isotropic_a_MHz": {"HSE06": 368, "DD-PBE0": 360, "r²SCAN": 360, "PBEsol": 342}, "axial_b_MHz": {"HSE06": -16.3, "DD-PBE0": -15.8, "r²SCAN": -15.7, "PBEsol": -13.9}, "principal_values_in_HSE06_MHz": [388, 380, 335], "axis_of_b_in_HSE06": "0.00 0.71 0.71", "quadrupole_coupling_eQVzz/h_MHz": {"HSE06": -56.8, "DD-PBE0": -55.7, "r²SCAN": -55.3, "PBEsol": -51.0}, "η_in_HSE06": 0.29}, {"nucleus": "¹³C", "count": 2, "role": "the one with the most spin in HSE06", "place_Å": "-1.37 1.07 -1.08", "neighbours": "3 C at 1.48 to 1.49 Å and 1 Cl at 2.05 Å", "spin_on_each_atom": {"HSE06": 0.579, "DD-PBE0": 0.565, "r²SCAN": 0.579, "PBEsol": 0.514}, "spin_in_its_sphere_in_HSE06": {"s": 0.034, "p": 0.384}, "isotropic_a_MHz": {"HSE06": 51.9, "DD-PBE0": 48.1, "r²SCAN": 66.3, "PBEsol": 38.5}, "core's_part_of_a_in_HSE06_MHz": -28.6, "axial_b_MHz": {"HSE06": 24.0, "DD-PBE0": 23.6, "r²SCAN": 24.8, "PBEsol": 21.3}, "principal_values_in_HSE06_MHz": [99.8, 28.2, 27.7], "axis_of_b_in_HSE06": "0.60 -0.57 0.57"}, {"nucleus": "¹³C", "count": 2, "place_Å": "0.75 -1.10 -1.10", "from_the_nearest_atom_with_the_most_spin_Å": 3.03, "neighbours": "3 C at 1.47 to 1.51 Å and 1 Cl at 1.73 Å", "spin_on_each_atom": {"HSE06": 0.29, "DD-PBE0": 0.285, "r²SCAN": 0.291, "PBEsol": 0.267}, "spin_in_its_sphere_in_HSE06": {"s": 0.024, "p": 0.179}, "isotropic_a_MHz": {"HSE06": 46.5, "DD-PBE0": 44.3, "r²SCAN": 53.7, "PBEsol": 38.3}, "core's_part_of_a_in_HSE06_MHz": -13.0, "axial_b_MHz": {"HSE06": 11.6, "DD-PBE0": 11.5, "r²SCAN": 12.0, "PBEsol": 10.7}, "principal_values_in_HSE06_MHz": [69.8, 35.4, 34.5], "axis_of_b_in_HSE06": "-0.50 0.61 0.61"}, {"nucleus": "¹³C", "count": 4, "place_Å": "-2.98 0.88 -2.70", "from_the_nearest_atom_with_the_most_spin_Å": 2.29, "neighbours": "4 C at 1.52 to 1.55 Å", "spin_on_each_atom": {"HSE06": 0.028, "DD-PBE0": 0.028, "r²SCAN": 0.028, "PBEsol": 0.028}, "spin_in_its_sphere_in_HSE06": {"s": 0.005, "p": 0.011}, "isotropic_a_MHz": {"HSE06": 11.9, "DD-PBE0": 11.7, "r²SCAN": 12.6, "PBEsol": 11.2}, "core's_part_of_a_in_HSE06_MHz": -0.58, "axial_b_MHz": {"HSE06": 1.01, "DD-PBE0": 0.99, "r²SCAN": 1.01, "PBEsol": 0.93}, "principal_values_in_HSE06_MHz": [13.9, 11.0, 10.9], "axis_of_b_in_HSE06": "0.61 -0.51 0.60"}, {"nucleus": "¹³C", "count": 2, "place_Å": "0.61 -2.72 -2.72", "from_the_nearest_atom_with_the_most_spin_Å": 4.58, "neighbours": "4 C at 1.52 to 1.55 Å", "spin_on_each_atom": {"HSE06": 0.025, "DD-PBE0": 0.025, "r²SCAN": 0.026, "PBEsol": 0.026}, "spin_in_its_sphere_in_HSE06": {"s": 0.004, "p": 0.011}, "isotropic_a_MHz": {"HSE06": 10.8, "DD-PBE0": 10.7, "r²SCAN": 11.7, "PBEsol": 10.6}, "core's_part_of_a_in_HSE06_MHz": -0.54, "axial_b_MHz": {"HSE06": 0.91, "DD-PBE0": 0.9, "r²SCAN": 0.95, "PBEsol": 0.87}, "principal_values_in_HSE06_MHz": [12.7, 9.96, 9.91], "axis_of_b_in_HSE06": "-0.56 0.59 0.59"}, {"nucleus": "¹³C", "count": 2, "place_Å": "-1.17 2.69 -2.71", "from_the_nearest_atom_with_the_most_spin_Å": 2.3, "neighbours": "4 C at 1.52 to 1.55 Å", "spin_on_each_atom": {"HSE06": 0.022, "DD-PBE0": 0.022, "r²SCAN": 0.022, "PBEsol": 0.022}, "spin_in_its_sphere_in_HSE06": {"s": 0.004, "p": 0.008}, "isotropic_a_MHz": {"HSE06": 9.13, "DD-PBE0": 9.07, "r²SCAN": 9.9, "PBEsol": 9.04}, "core's_part_of_a_in_HSE06_MHz": -0.39, "axial_b_MHz": {"HSE06": 0.78, "DD-PBE0": 0.77, "r²SCAN": 0.78, "PBEsol": 0.72}, "principal_values_in_HSE06_MHz": [10.7, 8.44, 8.25], "axis_of_b_in_HSE06": "-0.46 0.63 -0.63"}, {"nucleus": "¹³C", "count": 4, "place_Å": "-1.17 2.68 0.89", "from_the_nearest_atom_with_the_most_spin_Å": 2.55, "neighbours": "4 C at 1.54 to 1.56 Å", "spin_on_each_atom": {"HSE06": 0.015, "DD-PBE0": 0.015, "r²SCAN": 0.017, "PBEsol": 0.016}, "spin_in_its_sphere_in_HSE06": {"s": 0.004, "p": 0.007}, "isotropic_a_MHz": {"HSE06": 8.87, "DD-PBE0": 9.0, "r²SCAN": 9.76, "PBEsol": 9.72}, "core's_part_of_a_in_HSE06_MHz": -0.3, "axial_b_MHz": {"HSE06": 0.48, "DD-PBE0": 0.47, "r²SCAN": 0.48, "PBEsol": 0.45}, "principal_values_in_HSE06_MHz": [9.83, 8.56, 8.23], "axis_of_b_in_HSE06": "-0.02 0.96 0.29"}, {"nucleus": "¹³C", "count": 4, "place_Å": "1.54 -1.84 -0.04", "from_the_nearest_atom_with_the_most_spin_Å": 3.2, "neighbours": "4 C at 1.51 to 1.58 Å", "spin_on_each_atom": {"HSE06": 0.012, "DD-PBE0": 0.013, "r²SCAN": 0.011, "PBEsol": 0.017}, "spin_in_its_sphere_in_HSE06": {"s": 0.003, "p": -0.005}, "isotropic_a_MHz": {"HSE06": 8.01, "DD-PBE0": 8.49, "r²SCAN": 8.37, "PBEsol": 10.0}, "core's_part_of_a_in_HSE06_MHz": 0.65, "axial_b_MHz": {"HSE06": 0.47, "DD-PBE0": 0.47, "r²SCAN": 0.42, "PBEsol": 0.46}, "principal_values_in_HSE06_MHz": [8.96, 7.76, 7.32], "axis_of_b_in_HSE06": "-0.69 0.73 -0.01"}], "zero_field_splitting": {"about": "It's for H = D(Sz² − S(S+1)/3) + E(Sx² − Sy²), and has only the electrons' magnetic dipole interaction, in one spin-polarised determinant. That leaves out spin–orbit coupling, which matters beside heavier atoms, or where two spins share one atom or a diatomic. It isn't corrected for spin contamination, which can change it by tens of per cent. A D or an E under about 150 MHz can be wholly the supercell's, and where E is near D/3, D's sign means little. Unless symmetry makes it zero, a small E beside a large D is rough, and is given only as a bound. It missed its check against 8 measured centres in diamond, SiC and h-BN: HSE06's median error in D's size was 42%, with 6 too large, and PBEsol's was 23%.", "D_MHz": {"HSE06": 1511, "DD-PBE0": 1414, "r²SCAN": 1517, "PBEsol": 1116}, "size_of_E_MHz": {"HSE06": 296, "DD-PBE0": 277, "r²SCAN": 306, "PBEsol": 211}, "axis_in_HSE06": "0.00 0.71 0.71"}, "agreement_between_methods": {"about": "Each is against HSE06. The overlap is 1 − Σ|s − s′|/Σ(|s| + |s′|) over all atoms, and is 1 where their spins are the same. The counts and the mean are over the shells above that have a principal value of 5 MHz or more in HSE06, and the mean is of the changes' sizes, in the principal value whose axis lies nearest to that of HSE06's largest.", "DD-PBE0": {"overlap_of_the_atoms'_spins": 0.99, "shells_with_the_same_sign_of_a": "8 of 8", "same_strongest_shell": true, "mean_change_in_the_largest_principal_value_percent": 2}, "r²SCAN": {"overlap_of_the_atoms'_spins": 0.98, "shells_with_the_same_sign_of_a": "8 of 8", "same_strongest_shell": true, "mean_change_in_the_largest_principal_value_percent": 8}, "PBEsol": {"overlap_of_the_atoms'_spins": 0.94, "shells_with_the_same_sign_of_a": "8 of 8", "same_strongest_shell": true, "mean_change_in_the_largest_principal_value_percent": 10}}, "host_crystal": {"space_group": "Fd-3m", "primitive_cell_Å": ["0.0000 1.7799 -1.7799", "-1.7799 -1.7799 0.0000", "0.0000 1.7799 1.7799"], "supercell_matrix": [[-3, 0, 3], [-3, 0, -3], [-3, -6, -3]], "nearest_image_Å": 10.7}, "run_times": ["a rough start in PBEsol or PBEsol+U, an HSE06 relaxation, and the couplings in HSE06 and then in the three other methods, in VASP (216 atoms): 2,693 s on 16 vCPUs (Intel Xeon).", "a rough start in PBEsol or PBEsol+U and an HSE06 relaxation of the other state, in VASP (216 atoms): 947 s on 16 vCPUs (AMD EPYC)."]}